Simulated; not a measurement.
{"formula": "Ba4CaZr5O15", "space_group": "I-42m", "property": "band gap", "method": {"name": "HSE06, without phonons or spin–orbit coupling, but for the values that name the coupling", "program": "dft", "known_error": "In our tests on crystals other than halides to which it gave 4 to 6 eV, HSE06 missed 14 measured band gaps by 0.4 eV on average, nearly always too narrow, and 28 edges of absorption by as much, either way."}, "notes": ["Whether the gap is direct is left open, since the calculated cell is nearly 5 copies of a smaller one, whose bands it folds together."], "caution": "The crystal's structure or ground state is in some doubt; see the notes after the results.", "structure": {"cell": {"a": 5.881, "c": 42.026}, "sites": [["Ba", "2a", 0, 0, 0], ["Ba", "2b", 0, 0, 0.5], ["Ba", "4e", 0, 0, 0.0999], ["Ba", "4e", 0, 0, 0.2011], ["Ba", "4e", 0, 0, 0.3988], ["Ca", "4e", 0, 0, 0.3002], ["Zr", "4d", 0, 0.5, 0.25], ["Zr", "8h", 0, 0.5, 0.0504], ["Zr", "8h", 0, 0.5, 0.1514], ["O", "4c", 0, 0.5, 0], ["O", "8h", 0, 0.5, 0.1009], ["O", "8h", 0, 0.5, 0.2007], ["O", "8i", 0.1954, 0.1954, 0.2541], ["O", "8i", 0.2051, 0.2051, 0.654], ["O", "8i", 0.2117, 0.2117, 0.85], ["O", "8i", 0.2298, 0.2298, 0.0504], ["O", "8i", 0.2299, 0.2299, 0.4497]], "relaxed_in": "r²SCAN", "starting_structure": "a calculated one from the Materials Project"}, "values": {"band_gap_eV": 4.86, "gap_type": null, "least_direct_gap_eV": null, "band_gap_with_spin_orbit_eV": 4.83}, "ground_state": {"method": "r²SCAN", "program": "dft", "energy_above_hull_meV_per_atom": 29, "band_gap_eV": 3.89, "magnetic_order": "none"}, "notes_on_the_results": {"notes": ["The gap with spin–orbit coupling is HSE06's, less the 0.03 eV that the coupling takes from the gap in r²SCAN on this structure.", "The remaining notes are on the crystal's structure and ground state.", "Learned potentials relaxed some other structures of this formula and put them higher, and DFT didn't calculate them, so one may still be lower."]}, "run_times": {"this_property": ["HSE06 single point with band energies (50 atoms, 25 k-points, bands at 4 k-points): 2.5 min on 32 vCPUs (Intel Xeon).", "r²SCAN+SOC single point with band energies (50 atoms, 25 k-points, with a search for the band edges over many further k-points): 3.6 min on 16 vCPUs (AMD EPYC).", "Together these used 2.3 vCPU-hours.", "Of these, the runs added for a study of the band edges with spin–orbit coupling (methods run: r²SCAN+SOC) used 57 vCPU-minutes.", "A calculation may also rest on runs that weren't added for it."]}}